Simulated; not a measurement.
{"step": "HCHO* → HCO* + H*", "covered_by": "hfac*, 2 in the cell, or 1.3 a nm²", "abbreviations": {"hfac": "hexafluoroacetylacetonate, C5HO2F6"}, "face": "Ru(0001)", "about": "Part of a network of reactions for the thermal atomic layer deposition of Ru on itself. The slab was cut from the crystal at rev-vdW-DF2's lattice (a = 2.711, c = 4.276 Å), and is 6.4 Å thick, with its lowest 50% of atoms held. In rev-vdW-DF2's tests of this slab with Cl, CO and an adatom, a finer k-mesh than the energies' moved an energy of adsorption by up to 0.01 eV (0.5%), a wider cell (where the site was the same) by 0.01 eV (0.6%), and more held layers by 0.07 eV (3.3%), where the percentages are of those energies' mean size.", "method": "Plane-wave PAW DFT in our DFT code. rev-vdW-DF2 made the structures and vibrations, from starts that learned potentials proposed, and r²SCAN+rVV10, optB88-vdW and RPBE are single points on those structures. optB88-vdW is close kin to rev-vdW-DF2, so their agreement shows little. RPBE has no dispersion, so it binds large fragments too weakly, to the slab and to each other. A star marks what is adsorbed. Energies are electronic, with no zero-point energy unless they say so. PET-MAD ran with D3 dispersion. The slab is Ru100, with its lowest 50 atoms held, in a cell of 1.59 nm² by 25 Å, with a dipole correction. Its k-mesh is 2×2 shifted for structures and 3×3 shifted for energies, which are extrapolated from a Gaussian smearing of 0.2 eV. Each energy had a search for lower electronic states. rev-vdW-DF2's also tested for a magnet, and the other methods have spin only where it found one. In a bond or a structure the slab's atoms are marked (s) and the layer's (l), and z is from the slab's highest atom under the layer alone. Atoms count as bonded within 1.22 times the sum of their covalent radii plus 0.1 Å, and hollows of different stacking aren't told apart. Wavenumbers are with the slab held still, so by the reduced mass the stretch of a bond to one of its atoms is too low, by up to about half where that atom is much the lighter. The layer is held still too, so the stretch of a heavy atom's bond to one of its light atoms can be several times too low. The layer's copies are spectators, and whatever the equation names is added to them. Every structure has that same count, which stay whole on the slab but are arranged anew, and its energy is taken against the layer alone, as its own search arranged it, which needn't be the lowest way. What is added can squeeze the spectators into the rest of a small cell, which can cost more than on a wide face at this coverage. Only a metal atom that is added, bare or in a complex, may bond to spectators, and not if one of its ligands is their like. Any other bond to one counts as another species, and so as another step. Whether such a layer would form, or last at a process's temperature, isn't tested here. Each reactant and product is at its lowest found, in a cell of its own with the whole layer.", "the_layer_alone_in_rev-vdW-DF2": {"copies_by_their_bonds": {"C to 1 Ru (×2); C to 2 Ru; O to 2 Ru (×2)": 2}}, "search": "The learned potential PET-MAD began 18 scans and 40 guesses with the bonds half made, tried tops in 64 further arrangements of the spectators, and refined the lowest. DFT tried 3 of its lowest paths, and a lower one may exist. Moves between sites, of the spectators too, are taken to be faster than the step.", "known_errors": ["Against 15 barriers of small molecules on Ru, Rh, Ir and NiAl, derived from measurements (three are those of functionals that match molecular beams, one of them RPBE), the mean absolute error was 0.41 eV (46% of the mean size) in rev-vdW-DF2, 0.50 (55%) in r²SCAN+rVV10, 0.35 (39%) in optB88-vdW and 0.16 (18%) in RPBE. On average rev-vdW-DF2 put the 7 from the gas 0.56 eV (77%) too low, the 5 splittings on the surface 0.29 eV (31%) too low and the 3 recombinations 0.28 eV (22%) too high. In rev-vdW-DF2, 29 differences between them of over 0.2 eV (0.87 on average) were 58% off, and 86% had the right sign. So rev-vdW-DF2 missed our pass mark (0.2 eV and 25%, with differences under 50% off and 85% right in sign). RPBE met it. Trends between faces are barely tested. No measured case had a halogen, a precursor or a large ligand, or was on Mo or a silicide.", "That check is of clean faces. Among spectators only two values were checked, water's binding among O on Ru and CO's barrier to burning among O on Rh (with 0.44 of a layer, against the measured 0.5), and the mean absolute error was 0.18 eV (20% of the mean size) in rev-vdW-DF2, 0.33 (37%) in r²SCAN+rVV10, 0.18 (21%) in optB88-vdW and 0.27 (30%) in RPBE. These are too few for a pass.", "A lower arrangement may exist. A fragment that is no step's reactant has seldom had such a start.", "Of 161 random states and tops on covered faces, a search twice as long from another seed found one lower by over 0.1 eV for 29 (18%), by 1.12 eV at most, and only a higher one for 25. It found one for 1 of the 2 that had none.", "In 14 random cases with no spin in the narrower cells, VASP's r²SCAN+rVV10 gave the saddles' heights over their two ends within 0.008 eV of this program's on average (1.0% of their mean size), and 0.04 eV at worst."], "outcome": "The top is a saddle that was converged on DFT's forces, with a negative curvature along its mode. DFT relaxations from its two sides gave the structures before and after it. Those could stop at 0.05 eV/Å, so either may be a shelf and no true minimum.", "top_above_the_reactants_eV": {"covered": {"rev-vdW-DF2": 0.12, "r²SCAN+rVV10": 0.1, "optB88-vdW": 0.2, "RPBE": 0.12, "range": "0.10 eV, 74% of their mean size (0.10 eV without RPBE)"}, "clean": {"rev-vdW-DF2": 0.13, "r²SCAN+rVV10": 0.1, "optB88-vdW": 0.21, "RPBE": 0.14}}, "top_above_the_free_molecule_eV": {"covered": {"rev-vdW-DF2": -1.33, "r²SCAN+rVV10": -1.56, "optB88-vdW": -1.23, "RPBE": -0.46, "range": "1.10 eV, 96% of their mean size (0.33 eV without RPBE)", "signs": "agree"}, "clean": {"rev-vdW-DF2": -1.27, "r²SCAN+rVV10": -1.51, "optB88-vdW": -1.15, "RPBE": -0.45}}, "top_above_the_products_eV": {"covered": {"rev-vdW-DF2": 0.49, "r²SCAN+rVV10": 0.54, "optB88-vdW": 0.53, "RPBE": 0.48, "range": "0.06 eV, 12% of their mean size (0.05 eV without RPBE)"}, "clean": {"rev-vdW-DF2": 0.55, "r²SCAN+rVV10": 0.6, "optB88-vdW": 0.54, "RPBE": 0.51}}, "reaction_energy_eV": {"covered": {"rev-vdW-DF2": -0.37, "r²SCAN+rVV10": -0.44, "optB88-vdW": -0.32, "RPBE": -0.35, "range": "0.12 eV, 32% of their mean size (0.12 eV without RPBE)", "signs": "agree"}, "clean": {"rev-vdW-DF2": -0.42, "r²SCAN+rVV10": -0.5, "optB88-vdW": -0.33, "RPBE": -0.37}}, "rise_of_the_top_from_the_clean_face_eV": {"rev-vdW-DF2": -0.06, "r²SCAN+rVV10": -0.05, "optB88-vdW": -0.08, "RPBE": -0.01, "range": "0.07 eV, of values near zero (0.03 eV without RPBE)", "signs": "too near zero to tell"}, "rates": {"about": "By transition-state theory, at kT/h over the highest in free energy of the top and the two sides, with no tunnelling, diffusion or count of equivalent paths. Where two fragments meet, a constant is per site, and is to be multiplied by both coverages. The adsorbate's atoms vibrate harmonically on a rigid slab, with imaginary modes and those under 50 cm⁻¹ raised to that, which understates the entropy of what is loosely bound. They leave out the layer's own vibrations and the entropy of its arrangements.", "°C": [200, 300, 400], "forward": {"rev-vdW-DF2_zero_point_change_to_the_top_eV": -0.15, "rev-vdW-DF2_prefactor_over_the_top_at_300_°C_per_s": "1.7e+13", "log10_rate_constant_per_s": {"rev-vdW-DF2": [13.0, 13.1, 13.1], "r²SCAN+rVV10": [13.0, 13.1, 13.1], "optB88-vdW": [12.6, 12.8, 12.9], "RPBE": [13.0, 13.1, 13.1], "range": [0.4, 0.3, 0.2], "range_without_RPBE": [0.4, 0.3, 0.2]}}, "backward": {"rev-vdW-DF2_zero_point_change_to_the_top_eV": -0.01, "rev-vdW-DF2_prefactor_over_the_top_at_300_°C_per_s": "8.8e+12", "log10_rate_constant_per_s": {"rev-vdW-DF2": [7.3, 8.3, 9.0], "r²SCAN+rVV10": [6.5, 7.6, 8.5], "optB88-vdW": [7.4, 8.4, 9.1], "RPBE": [7.5, 8.4, 9.1], "range": [1.0, 0.8, 0.6], "range_without_RPBE": [0.9, 0.8, 0.6]}}, "from_the_gas": {"about": "Of an ideal gas that is trapped at every collision, and then either leaves or takes this step, on 15 sites a nm². It assumes a free way to where the path begins, which may be a ready hole in the layer, so the real chance may be orders of magnitude lower.", "collisions_per_site_and_s_at_10_Pa": [15000.0, 13000.0, 12000.0], "log10_chance_per_collision_if_the_way_in_is_free": {"rev-vdW-DF2": [0.0, 0.0, 0.0], "r²SCAN+rVV10": [0.0, 0.0, 0.0], "optB88-vdW": [0.0, 0.0, 0.0], "RPBE": [0.0, -0.2, -0.4], "range": [0.0, 0.2, 0.4], "range_without_RPBE": [0.0, 0.0, 0.0]}}}, "in_rev-vdW-DF2": {"apart": {"HCHO*": "C to 1 Ru; O to 2 Ru", "HCO*": "C to 1 Ru; O to 1 Ru", "H*": "H to 3 Ru"}, "along_the_path": {"before": {"eV_against_the_top_on_the_structures_mesh": -0.08, "parting_C1–H3_Å": 1.22, "bonded": "C to 2 Ru; H to 1 Ru; O to 1 Ru"}, "top": {"eV_against_the_top_on_the_structures_mesh": 0.0, "parting_C1–H3_Å": 1.52, "bonded": "C to 2 Ru; H to 1 Ru; O to 1 Ru"}, "after": {"eV_against_the_top_on_the_structures_mesh": -0.49, "parting_C1–H3_Å": 2.91, "bonded": "C to 2 Ru; H to 3 Ru; O to 1 Ru"}}, "at_the_top": {"bonds_to_the_slab_Å": {"C1–Ru(s)": [2.14, 2.21], "H3–Ru(s)": [1.68], "O4–Ru(s)": [2.06]}, "own_bonds_Å": {"C1–H2": 1.11, "C1–O4": 1.32}, "bader_charge_e": -0.53, "bader_charges_e": {"C1": 0.41, "H2": 0.09, "H3": -0.04, "O4": -0.99}, "work_function_eV": {"the_layer_alone": 5.59, "with_it": 5.54}, "wavenumbers_cm-1": "673i 100 194 263 375 515 617 892 1155 1217 1810 2919", "to_the_nearest_spectators_Å": ["H3–F(l) 2.76", "H3–F(l) 3.48"], "structure_Å": "C1 0.00 0.00 1.61; H2 -0.48 0.52 2.47; H3 -0.97 -1.17 1.62; O4 1.24 -0.40 1.83; Ru(s) 0.38 1.40 -0.05; Ru(s) -0.95 -0.96 -0.04; Ru(s) 1.82 -0.98 -0.05; F(l) -3.24 -0.06 2.73; F(l) -2.73 -4.00 2.62"}}, "notes": ["Some of the clean face's values are from a cell of another width."], "doubts": ["The barrier to getting through the layer from the gas has no estimate here, and may be what limits this step.", "Some of these results are doubtful; see the notes after them."], "notes_on_the_results": {"doubts": ["In rev-vdW-DF2 2 of 5 starts of HCO* on the clean face didn't stay as they were. The lowest of those became CO* + H*, 1.00 eV below the given state, which may be short-lived."]}, "run_times": ["a search for a fragment's layers with the learned potential PET-MAD (212 atoms): 6,185 s on 16 vCPUs (AMD EPYC).", "anneals by molecular dynamics, and relaxations with a learned potential, and not DFT (128 atoms): 89 s on one shared H100.", "relaxations with a learned potential, and not DFT (128 atoms): 2 s on one shared H100.", "rev-vdW-DF2 relaxation of a slab in our DFT code, 4 runs (128 atoms): 179 to 399 s each on 16 vCPUs (AMD EPYC, Intel Xeon).", "a run of our DFT code that needed more memory (128 atoms): 363 s on 16 vCPUs (AMD EPYC).", "rev-vdW-DF2 single point on a slab in our DFT code, with a search for lower electronic states (128 atoms): 447 s on 32 vCPUs (AMD EPYC).", "a search for a fragment's poses with the learned potential PET-MAD (104 atoms): 192 s on 16 vCPUs (AMD EPYC).", "a search for a step's saddles with the learned potential PET-MAD, 2 runs (104 to 132 atoms): 1,720 to 2,132 s each on 16 vCPUs (Intel Xeon).", "a search for a fragment's poses among spectators with the learned potential PET-MAD (132 atoms): 500 s on 16 vCPUs (AMD EPYC).", "rev-vdW-DF2 search for a saddle and its ends in our DFT code, with the learned potential PET-MAD choosing the steps (132 atoms): 2,003 s on 16 vCPUs (AMD EPYC).", "rev-vdW-DF2 single point on a slab in our DFT code, with a search for lower electronic states, 3 runs (128 to 132 atoms): 69 to 1,977 s each on 16 vCPUs (AMD EPYC, Intel Xeon).", "r²SCAN+rVV10 single point on a slab in our DFT code, with a search for lower electronic states, 2 runs (128 to 132 atoms): 574 to 886 s each on 16 vCPUs (Intel Xeon).", "optB88-vdW single point on a slab in our DFT code, with a search for lower electronic states, 2 runs (128 to 132 atoms): 141 to 144 s each on 16 vCPUs (AMD EPYC, Intel Xeon).", "RPBE single point on a slab in our DFT code, with a search for lower electronic states, 2 runs (128 to 132 atoms): 119 to 163 s each on 16 vCPUs (AMD EPYC).", "rev-vdW-DF2 force constants of an adsorbate by finite differences in our DFT code (132 atoms): 1,267 s on 16 vCPUs (Intel Xeon)."]}